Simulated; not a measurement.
{"formula": "Cd5TeS4", "space_group": "R3m", "property": "band gap under pressure", "method": {"name": "r²SCAN+rVV10, from cells of slightly less and more volume with the shape and atoms relaxed, at 0 K", "program": "our DFT code", "known_error": "In our tests of r²SCAN on nine mostly stiff crystals without moments, the gap's dE/d ln V was on average 1.0 eV from the measured one and its dE/dP 7 meV per GPa, though a soft crystal's error per GPa can be many times that."}, "notes": ["The remaining notes are on the crystal's structure and ground state.", "With spin–orbit coupling a gap in r²SCAN+rVV10 is usually too narrow, so it needn't be nearer the real one than the gap without."], "caution": "Some of these results are doubtful; see the notes after them.", "structure": {"cell": {"a": 4.226, "c": 51.896}, "sites": [["Cd", "3a", 0, 0, 0], ["Cd", "3a", 0, 0, 0.1909], ["Cd", "3a", 0, 0, 0.3966], ["Cd", "3a", 0, 0, 0.5883], ["Cd", "3a", 0, 0, 0.7938], ["Te", "3a", 0, 0, 0.6425], ["S", "3a", 0, 0, 0.0485], ["S", "3a", 0, 0, 0.2399], ["S", "3a", 0, 0, 0.4456], ["S", "3a", 0, 0, 0.8427]], "relaxed_in": "r²SCAN+rVV10", "starting_structure": "a calculated one from the Alexandria database"}, "values": {"gap_slope_with_pressure_meV_per_GPa": 12.2, "gap_slope_with_log_volume_eV": -0.7, "least_direct_gap_slope_with_log_volume_eV": -0.7, "hydrostatic_bulk_modulus_GPa": 57.3}, "ground_state": {"method": "r²SCAN+rVV10", "program": "our DFT code", "energy_above_hull_meV_per_atom": 33, "band_gap_eV": 0.15, "band_gap_with_spin_orbit_eV": 0.0, "magnetic_order": "none"}, "repeats": [{"of": "a calculation under pressure", "report": ["This is VASP's calculation of the response to pressure, in r²SCAN+rVV10, after the crystal was relaxed again.", "Under pressure: with 1% less and more volume (steps of 0.01 in ln V), and the shape and atoms relaxed, the pressure changes by +0.55 and −0.58 GPa, which is a bulk modulus of 56.6 GPa.", "The r²SCAN+rVV10 gap changes by +7 meV when squeezed and by −6 meV when stretched, so dE/d ln V is −0.65 eV and dE/dP is 11.5 meV per GPa.", "The gap stays direct, so the least direct gap has the same slope.", "To allow for noise, this repeat takes a kink 1.5 times as large as a first run would. It may leave a strained cell's shape less fully relaxed, and doesn't refine its search for the band edges."], "run_times": {"this_calculation": ["The learned potential PET-OMat, finite-difference Hessian to precondition DFT's relaxation, 4 runs (10 atoms): 11 to 12 s each on 4 vCPUs (AMD EPYC), summing to 45 s."]}}], "notes_on_the_results": {"notes": ["With 1% less and more volume (steps of 0.01 in ln V), and the shape and atoms relaxed, the pressure changes by +0.58 and −0.56 GPa, which is a bulk modulus of 57.3 GPa. Each 1% of volume changes a by 0.34% and c by 0.33%.", "The r²SCAN+rVV10 gap changes by +7 meV when squeezed and by −7 meV when stretched, so dE/d ln V is −0.70 eV and dE/dP is 12.2 meV per GPa.", "The gap stays direct, so the least direct gap has nearly the same slope.", "A slope of under 1 eV in the volume is within the method's error, so even its sign is unsure.", "Spin–orbit coupling closes the gap in r²SCAN+rVV10, so these values, which leave it out, may be far off.", "The remaining notes are on the crystal's structure and ground state.", "Another structure of this formula, one from the Materials Project in space group I-4m2, lies 10 meV per atom below the crystal.", "In r²SCAN+rVV10, a gap as narrow as this crystal's is often half the real one, or less."]}, "run_times": {"this_property": ["Our DFT code, r²SCAN+rVV10 relaxation in a fixed cell, 5 runs (10 atoms, 169 k-points): from 8 s (2 steps) to 13 s (4 steps) on 16 vCPUs (AMD EPYC), summing to 49 s.", "Our DFT code, r²SCAN+rVV10 single point with band energies, 3 runs (10 atoms): from 10 s (100 k-points, bands at 63 k-points) to 15 s (121 k-points, bands at 72 k-points) on 16 vCPUs (AMD EPYC), summing to 36 s.", "Together these used 23 vCPU-minutes."]}}